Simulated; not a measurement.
{"film": "Ru", "face": "Ru(0001)", "precursor": "Ru3(CO)12", "co_reactants": ["O2", "NH3"], "about": "A calculated cycle of thermal atomic layer deposition (ALD), in growth on one face of the film itself, so it says nothing of nucleation on another material. Its values are calculated, and use a measurement only where they say so. The precursor and the process may never have been tried, and volatility wasn't calculated. * marks an adsorbed species, (g) a gas and (s) a solid. Formulas show which atoms are joined, and no multiple bonds.", "caveat": "In rev-vdW-DF2's tests of this slab with Cl, CO and an adatom, a finer k-mesh than the energies' moved an energy of adsorption by up to 0.01 eV (0.5%), a wider cell (where the site was the same) by 0.01 eV (0.6%), and more held layers by 0.07 eV (3.3%), where the percentages are of those energies' mean size.", "series": ["Thermal ALD on Ru(0001) with O2 and then NH3, in which the metal's precursor changes", "Thermal ALD on Ru(0001) from Ru3(CO)12, in which the co-reactant changes", "Thermal ALD from Ru3(CO)12 and O2 and then NH3, in which the film or its face changes"], "conditions": "Ru3(CO)12 at 10 Pa for 2 s, then O2 at 100 Pa for 10 s, then NH3 at 100 Pa for 10 s, each followed by 5 s in vacuum. Single Ru(CO)4 units are in equilibrium with larger molecules, which are taken to land as such units with no barrier.", "method": {"slab": "The slab was cut from the crystal at rev-vdW-DF2's lattice (a = 2.711, c = 4.276 Å), and is 6.4 Å thick, with its lowest 50% of atoms held.", "dft": "Plane-wave PAW DFT in our DFT code. Each adsorbed fragment and each step was calculated alone on a slab about 11 to 14 Å wide. Learned potentials proposed poses and paths, and rev-vdW-DF2 gave the structures and the adsorbates' harmonic vibrations. r²SCAN+rVV10, optB88-vdW and RPBE are single points on those. optB88-vdW is close kin to rev-vdW-DF2, so their agreement shows little. RPBE has no dispersion, and can leave a molecule unbound on those structures, which acts as a false barrier to its landing, so its kinetics means little for bulky precursors.", "network": "The steps were listed by rule: the loss of each ligand, the scissions of small fragments, chosen transfers of H and of ligands, and the ways to volatile products. A step outside that list may be faster. A metal complex or silane that any of our cycles doses is taken only in the pose in which it lands, even where a step makes it on the face. Some have a form that is lower by 0.2 to about 2 eV, so such a step can be far too slow. No step here joins C* to C2*, which can matter. ", "rates": "Harmonic transition-state theory, on the adsorbates' own modes less a saddle's lowest, with those under 50 cm⁻¹ raised to that, and ideal gases with their full entropy. There's no tunnelling, and equivalent paths count once. Diffusion and a molecule's landing in its adsorbed state are assumed to have no barrier. An atom joins or leaves a solid, with no barrier, as a bare adatom. On a flat face a lone one usually lies well above the solid, so the last ligand may leave more easily at a real step or island. A metal atom can also do so with one of the face's O, as at a kink, and in a further run with one halogen. Either can give etching, which may or may not be real. Where DFT's layers of a compound film's own elements, or of Al or Zn, gather into islands, atoms also pass straight between those and the solids, which can speed etching as well as growth, though a step's values are a lone adatom's. Other atoms first have to leave theirs.", "simulation": "Our own mean-field rate equations, with 15 sites a nm² and nothing fitted to measurements, ran from the clean face for up to 100 cycles. Residues can go on building up for thousands, so even a growth that isn't marked as still changing may later fall, or stop. By-products never return, one with a metal, Si or B but no C or H leaves no faster than its vapour pressure in that functional allows (where it isn't also a reactant, and the calculated solids and 100 Pa of O2 can make it up; RPBE's is often many powers of ten above the others', and can give false etching), and the face keeps its structure. In a cycle, residues stay on top and block the face, and a solid that their chemical potentials favour is only noted. The precursor was also run by itself, on the steps that all its cycles on this face share, and once more with its metal's carbides, nitrides, oxides and phosphides free to grow and one atomic layer of the film within reach. Any carbon of its own can also become graphite, with no barrier, in a third such run, and in no other. In those three its own O, and its N except on a nitride, are crowded as its other fragments are. No other solid has a surface of its own, so the model can miss the growth of an oxide that ends a real window. The cycles ended sooner only where they repeated exactly, or were very slow to integrate. Any others are marked as still changing if their deposit varied by over 5% plus 0.005 atoms a nm² in the last 30, unless they swing. A swing's mean can depend on the time steps. Bare foreign adatoms that are under 1e-20 a site name no solid, unless the face also holds islands of them, or bare carbon chains.", "crowding": "A fragment's binding weakens as in DFT's layers of it, or of one with the same two or more atoms other than H, and steeply beyond the densest, which a small cell can make too sharp for a large ligand. Any other, and NH3, is raised by the layer's spreading pressure times its van der Waals footprint, and if it's volatile by at most its binding. Any attraction in DFT's layers is left out, unless single atoms gather into islands. A gas with a calculated vapour pressure counts as volatile above 1e-4 Pa, a sharp switch that can itself start or stop the growth. Only this cycle's own layers lend their curves, so another cycle on this face may crowd the same fragment differently. A molecule that may lie on top of the layer takes almost no room, so one that evaporates slowly can pile up past a layer. A metal complex's saddle is raised as its reactants are, and any other by the mean of its two sides. There are no hydrogen bonds between unlike species, so NH3 and H2O are hindered too much. In 5678 of our rev-vdW-DF2 calculations of a fragment or a saddle in a layer of another, made after this rule was chosen, the mean rise was 0.52 eV, and 0.80 eV by this rule, whose mean error was 0.50 eV (77% of the rises' mean size). 40% of those layers were of O, CO, Cl or F, and 75% on pure metals. A full layer can jam, since a step's products need their whole size in it, which can give a false lack of growth. Growth can be very sensitive to those sizes: making one residue 7% smaller cut one cycle's a hundredfold, and giving fragments that differ only in H their own sizes, in place of one, moved some onsets by over 200 K, in several functionals alike. The model also assumes that H crowds only H, that bare metal atoms crowd only each other, that a co-reactant's own O, N, halogen, Si, B, Al or Zn species crowd only each other (but for O beside a halide or oxide precursor), and that all the rest crowd each other. In DFT's layers those groups do crowd each other. The assumption stands in for a real layer's defects and for reactions on top of it, so the groups' amounts can add up to more than a real face holds. One further run has a single group."}, "checks_against_measurements": ["This model missed our pass mark against published processes (70% of each outcome right, and temperatures within 50 K, better than guessing their median and 75% in order). So did an earlier version, whose cases guided its changes. It ran at its own doses, on flat faces, and is fitted to no case, but wasn't built blind to any. Growth counted, self-limited or not, at any temperature that the paper tried, unless one foreign solid stayed favoured. The figures are rev-vdW-DF2's. Its new cases are too few for a pass. Of 6 processes that grew the metal, it grew it in 3, but all of those are just old cases with one more dose. In 6 that grew an oxide or a nitride, it grew no metal, but nothing else either. For 7 precursors, its temperatures of decomposition were a mean 219 K from the published ones (42% of the absolute temperature; +162 K with its sign), or 120 K (23%; +40 K) if their carbon can become graphite, against 85 K for guessing their median. Many of the published ones are only upper bounds, and one is disputed. On the old cases, which are no test of the changes, it grew the metal in 19 of the 24 that did (RPBE in 4, and rev-vdW-DF2 in 2 if every adsorbate crowds every other), and wrongly in 3 of the 11 that didn't. It was off by 78 K (16%; +58 K) in 18 lowest reported temperatures of growth, against 47 K for guessing, and by 267 K (50%; +255 K) in 8 of decomposition, or 126 K (24%; +37 K) with graphite, against 86 K. Temperatures outside 50 to 650 °C count as those ends, and without graphite 9 of the 15 precursors didn't decompose below 650 °C. Most of the processes that grew the metal burn the ligands of Ru, Rh or Ir, and none confirms the model's growth from a chloride, or of a silicide or an aluminide.", "Against the tabulated enthalpies of 26 whole reactions of 12 precursors (halides, carbonyls and RuO₄), for each molecule of precursor, the mean absolute error was 1.57 eV (47% of the mean size) in rev-vdW-DF2, 1.59 (47%) in r²SCAN+rVV10, 1.94 (57%) in optB88-vdW and 1.76 (52%) in RPBE. Every one was too far uphill in every method, so the methods' spread doesn't show this error. VASP repeated three of them in all but RPBE, and was a further 0.05 to 0.36 eV uphill (2% to 13% of the error). In rev-vdW-DF2, 93 differences between them of over 0.3 eV (5.1 on average) were 15% off, and 95% had the right sign. So rev-vdW-DF2 missed our pass mark (0.5 eV and 15%). For 3 that burn two precursors' ligands, the mean absolute error was 5.53 eV (8.9% of the mean size) in rev-vdW-DF2, 4.46 (7.1%) in r²SCAN+rVV10, 5.67 (9.1%) in optB88-vdW and 4.88 (7.8%) in RPBE. So rev-vdW-DF2 missed our pass mark (the same).", "Against 15 barriers of small molecules on Ru, Rh, Ir and NiAl, derived from measurements (three are those of functionals that match molecular beams, one of them RPBE), the mean absolute error was 0.41 eV (46% of the mean size) in rev-vdW-DF2, 0.50 (55%) in r²SCAN+rVV10, 0.35 (39%) in optB88-vdW and 0.16 (18%) in RPBE. On average rev-vdW-DF2 put the 7 from the gas 0.56 eV (77%) too low, the 5 splittings on the surface 0.29 eV (31%) too low and the 3 recombinations 0.28 eV (22%) too high. In rev-vdW-DF2, 29 differences between them of over 0.2 eV (0.87 on average) were 58% off, and 86% had the right sign. So rev-vdW-DF2 missed our pass mark (0.2 eV and 25%, with differences under 50% off and 85% right in sign). RPBE met it. Trends between faces are barely tested. No measured case had a halogen, a precursor or a large ligand, or was on Mo or a silicide.", "Against 9 binding energies of H, O and small molecules on Ru, Rh and Ir, derived from measurements, the mean absolute error was 0.33 eV (29% of the mean size) in rev-vdW-DF2, 0.49 (43%) in r²SCAN+rVV10, 0.33 (29%) in optB88-vdW and 0.29 (25%) in RPBE. In rev-vdW-DF2, all of them were too strong. RPBE's error is mostly that of NH₃ and two alkanes, which it binds too weakly or not at all. In rev-vdW-DF2, 7 differences between them of over 0.2 eV (0.61 on average) were 25% off, and 100% had the right sign. So rev-vdW-DF2 missed our pass mark (0.2 eV and 25%, with differences under 50% off and 85% right in sign). Trends between faces are barely tested. No measured case had a halogen, a precursor or a large ligand, or was on Mo or a compound."], "this_network": {"fragments": 58, "steps": {"with a saddle": 104, "with no saddle on their lowest proposed path": 3, "with an estimated top": 2}, "layers": 16}, "how_steps_are_given": "Each functional's list is the reaction energy and the barrier (electronic, in eV), and log10 of the rate constant per second at 200, 300 and 400 °C. All are for the bare face, and count from reactants that lie apart, so crowding changes them. A rate is the constant times each reactant's coverage, and a landing's is for one site at its dose's pressure. The bonds and the prefactor are rev-vdW-DF2's, and the prefactor goes with the electronic barrier at 300 °C. The lists of fastest steps rank only scissions, chosen transfers and desorption, and not additions or most other reverse steps, which may be faster.", "cycle": {"simulation": "rev-vdW-DF2's at 75 °C", "outcome": "self-limited growth", "its last cycle's balance for each Ru atom, to two figures, without traces but with side reactions, which an endless supply of gas can make huge": "0.33 Ru3(CO)12(g) + 2 O2(g) → Ru(s) + 4 CO2(g) + 0.051 CO(g)", "route": "One closed route along that cycle's net flows, for one unit of Ru. Others run beside it, so its net reaction needn't be the balance. On balance this route takes up no NH3.", "net": {"reaction": "1/3 Ru3(CO)12(g) + 2 O2(g) → Ru(s) + 4 CO2(g)", "electronic energy, and free energy at 200, 300 and 400 °C with each gas at 1 bar, in eV": {"rev-vdW-DF2": [-9.58, -10.32, -10.49, -10.65], "r²SCAN+rVV10": [-9.48, -10.22, -10.39, -10.55], "optB88-vdW": [-9.4, -10.15, -10.31, -10.47], "RPBE": [-9.5, -10.24, -10.4, -10.57]}, "agreement": "The functionals agree on the sign at 300 °C, where they differ by up to 0.18 eV, or 2% of its mean size.", "by_other_methods": {"about": "Enthalpy at 298 K, partly from measurement. The gases and the solid's free atoms are in each method, in Gaussians, with rev-vdW-DF2's vibrations. The atoms condense by their elements' measured enthalpies of sublimation (CRC Handbook, 2000), and a compound forms from its elements in rev-vdW-DF2. It has no spin–orbit coupling, whose lowering of a heavy atom would put deposition further downhill. No rate or simulation uses it. Against the tabulated enthalpies of 12 reductions of gaseous halides and oxides by H₂, the mean absolute error was 0.46 eV (20% of the mean size) in ωB97M-V, 0.55 (23%) in ωB97M(2) and 0.35 (15%) in CCSD(T). So ωB97M-V missed our pass mark (0.5 eV and 15%). On the 26 reactions by which the slabs' methods were checked, the mean absolute error was 0.72 eV (21% of the mean size) in ωB97M-V, 0.85 (25%) in ωB97M(2) and 0.32 (9.4%) in CCSD(T). On the 3 that burn ligands, the mean absolute error was 1.68 eV (2.7% of the mean size) in ωB97M-V, 1.68 (2.7%) in ωB97M(2) and 0.32 (2.1%) in CCSD(T) (on the 1 that gave a value). No scored case had Rh or Ir.", "enthalpy_at_25_°C_eV": {"ωB97M-V": -10.16, "ωB97M(2)": -9.14}}}, "doses": [{"dose": "Ru3(CO)12", "sum": "1/3 Ru3(CO)12(g) → Ru(s) + 4 CO*", "steps": [{"step": "Ru3(CO)12(g) → 3 Ru(CO)4*", "times": "1/3", "rev-vdW-DF2": [-8.9, 0.0, 3.5, 3.4, 1.7], "r²SCAN+rVV10": [-10.4, 0.0, 3.5, 3.5, 3.3], "optB88-vdW": [-8.04, 0.0, 3.5, 3.4, 1.8], "RPBE": [-4.17, 0.0, -3.2, -6.9, -9.4]}, {"step": "Ru(CO)4* → Ru(CO)3* + CO*", "rev-vdW-DF2": [-0.49, 0.24, 11.0, 11.5, 11.9], "r²SCAN+rVV10": [-0.46, 0.36, 9.8, 10.5, 11.0], "optB88-vdW": [-0.59, 0.1, 12.5, 12.8, 12.9], "RPBE": [-0.72, 0.0, 13.0, 13.1, 13.1], "bonds_at_the_saddle": "Ru–O 2.75 Å", "log10_prefactor": 13.6}, {"step": "Ru(CO)3* → Ru(CO)2* + CO*", "note": "Its top isn't a converged saddle, but is held where a learned potential's was.", "rev-vdW-DF2": [-0.11, 0.21, 11.0, 11.3, 11.6], "r²SCAN+rVV10": [-0.18, 0.24, 10.7, 11.1, 11.4], "optB88-vdW": [-0.08, 0.23, 10.8, 11.2, 11.5], "RPBE": [-0.05, 0.26, 10.4, 10.9, 11.2], "log10_prefactor": 13.2}, {"step": "Ru(CO)2* → Ru(CO)* + CO*", "rev-vdW-DF2": [0.18, 0.41, 9.1, 9.9, 10.5], "r²SCAN+rVV10": [0.25, 0.51, 8.0, 9.0, 9.7], "optB88-vdW": [0.07, 0.33, 10.0, 10.6, 11.1], "RPBE": [-0.23, 0.13, 12.1, 12.4, 12.6], "bonds_at_the_saddle": "Ru–O 3.27 Å", "log10_prefactor": 13.5}, {"step": "Ru(CO)* → Ru* + CO*", "rev-vdW-DF2": [-0.19, 0.27, 10.0, 10.5, 10.9], "r²SCAN+rVV10": [-0.21, 0.27, 9.9, 10.5, 10.8], "optB88-vdW": [-0.22, 0.26, 10.1, 10.5, 10.9], "RPBE": [-0.22, 0.31, 9.6, 10.2, 10.6], "bonds_at_the_saddle": "Ru–C 2.84 Å", "log10_prefactor": 12.9}, {"step": "Ru* → Ru(s)", "reaction_energy_eV": {"rev-vdW-DF2": -1.34, "r²SCAN+rVV10": -1.37, "optB88-vdW": -1.26, "RPBE": -1.24}}]}, {"dose": "O2", "sum": "2 O2(g) + 4 CO* → 4 CO2(g)", "steps": [{"step": "O2(g) → O2*", "times": "2", "rev-vdW-DF2": [-1.0, 0.0, 5.2, 5.1, 5.1], "r²SCAN+rVV10": [-0.82, 0.0, 5.2, 5.1, 5.1], "optB88-vdW": [-1.02, 0.0, 5.2, 5.1, 5.1], "RPBE": [-0.36, 0.0, 5.2, 5.0, 4.7]}, {"step": "O2* → 2 O*, with no saddle by assumption", "times": "2", "note": "Many starts of O2* fell apart as they relaxed on the learned potential PET-MAD, so the simulation lets it split and rejoin with no saddle, beside any path that has one. DFT didn't test that.", "reaction_energy_eV": {"rev-vdW-DF2": -5.12, "r²SCAN+rVV10": -5.59, "optB88-vdW": -5.11, "RPBE": -4.73}}, {"step": "CO* + O* → CO2*", "times": "4", "rev-vdW-DF2": [1.39, 1.67, -4.9, -1.8, 0.4], "r²SCAN+rVV10": [1.45, 1.85, -6.7, -3.3, -0.9], "optB88-vdW": [1.46, 1.68, -5.0, -1.9, 0.3], "RPBE": [1.5, 1.68, -4.9, -1.8, 0.3], "bonds_at_the_saddle": "O–C 1.69 Å", "log10_prefactor": 12.9}, {"step": "CO2* → CO2(g)", "times": "4", "rev-vdW-DF2": [0.5, 0.5, 10.9, 11.8, 12.4], "r²SCAN+rVV10": [0.74, 0.74, 8.3, 9.7, 10.6], "optB88-vdW": [0.45, 0.45, 11.4, 12.2, 12.8], "RPBE": [-0.37, 0.0, 13.0, 13.1, 13.1], "log10_prefactor": 16.2}]}]}, "competing_reactions": {"fastest_steps_of_each_reactant_and_ligand": {"Ru(CO)4*": [{"step": "Ru(CO)4* → Ru(CO)3* + CO*", "values": "as above"}, {"step": "Ru(CO)4* + O* → Ru(CO)3* + CO2*", "note": "Its top isn't a converged saddle, but is held where a learned potential's was.", "rev-vdW-DF2": [0.9, 1.75, -4.8, -1.5, 0.8], "r²SCAN+rVV10": [0.99, 1.88, -6.2, -2.7, -0.2], "optB88-vdW": [0.87, 1.7, -4.2, -1.1, 1.1], "RPBE": [0.77, 1.67, -4.0, -0.9, 1.3], "log10_prefactor": 13.8}, {"step": "Ru(CO)4* → Ru(CO)4(g)", "rev-vdW-DF2": [4.19, 4.19, -25.0, -17.3, -11.9], "r²SCAN+rVV10": [4.85, 4.85, -32.2, -23.2, -16.9], "optB88-vdW": [3.91, 3.91, -22.1, -14.8, -9.8], "RPBE": [2.11, 2.11, -3.0, 1.0, 3.7], "log10_prefactor": 19.5}], "O2*": [{"step": "O2* → 2 O*", "note": "Its lowest proposed path had no saddle. Any further barrier is the height of a pose on that path over the lowest one.", "rev-vdW-DF2": [-5.12, 0.0, 13.0, 13.1, 13.1], "r²SCAN+rVV10": [-5.59, 0.0, 13.0, 13.1, 13.1], "optB88-vdW": [-5.11, 0.0, 13.0, 13.1, 13.1], "RPBE": [-4.73, 0.0, 13.0, 13.1, 13.1], "log10_prefactor": 13.1}, {"step": "O2* → O2(g)", "rev-vdW-DF2": [1.0, 1.0, 5.8, 7.5, 8.7], "r²SCAN+rVV10": [0.82, 0.82, 7.7, 9.1, 10.1], "optB88-vdW": [1.02, 1.02, 5.5, 7.3, 8.5], "RPBE": [0.36, 0.36, 12.6, 13.1, 13.1], "log10_prefactor": 16.3}], "NH3*": [{"step": "NH3* → NH3(g)", "rev-vdW-DF2": [1.19, 1.19, 3.7, 5.6, 7.0], "r²SCAN+rVV10": [1.3, 1.3, 2.4, 4.6, 6.1], "optB88-vdW": [1.17, 1.17, 3.9, 5.8, 7.2], "RPBE": [0.64, 0.64, 9.5, 10.4, 11.1], "log10_prefactor": 16.1}, {"step": "NH3* + O* → NH2* + OH*", "rev-vdW-DF2": [0.55, 1.15, 1.0, 3.0, 4.4], "r²SCAN+rVV10": [0.57, 1.22, 0.3, 2.4, 3.9], "optB88-vdW": [0.58, 1.14, 1.1, 3.1, 4.5], "RPBE": [0.66, 1.13, 1.2, 3.2, 4.6], "bonds_at_the_saddle": "N–H 2.07 Å, H–O 0.99 Å", "log10_prefactor": 13.1}, {"step": "NH3* → NH2* + H*", "rev-vdW-DF2": [-0.18, 1.21, 1.0, 3.0, 4.4], "r²SCAN+rVV10": [-0.24, 1.24, 0.7, 2.8, 4.2], "optB88-vdW": [-0.12, 1.27, 0.4, 2.5, 3.9], "RPBE": [-0.01, 1.36, -0.6, 1.7, 3.2], "bonds_at_the_saddle": "N–H 1.42 Å", "log10_prefactor": 13.7}], "CO*": [{"step": "CO* → CO(g)", "rev-vdW-DF2": [2.03, 2.03, -5.3, -1.7, 0.8], "r²SCAN+rVV10": [2.22, 2.22, -7.3, -3.4, -0.6], "optB88-vdW": [1.99, 1.99, -4.8, -1.3, 1.1], "RPBE": [1.65, 1.65, -1.2, 1.7, 3.7], "log10_prefactor": 16.2}, {"step": "CO* → C* + O*", "rev-vdW-DF2": [-0.25, 2.03, -8.7, -5.1, -2.5], "r²SCAN+rVV10": [-0.44, 2.07, -9.1, -5.4, -2.8], "optB88-vdW": [-0.18, 2.13, -9.8, -5.9, -3.2], "RPBE": [0.21, 2.42, -12.9, -8.5, -5.4], "bonds_at_the_saddle": "C–O 1.77 Å", "log10_prefactor": 12.8}]}, "the_precursor_alone": {"about": "One dose and purge of the precursor on the clean face at 400 °C, in rev-vdW-DF2's simulation.", "gases_given_off_less_taken_up_per_nm2": {"CO(g)": 560000, "Ru(CO)4(g)": -140000, "Ru3(CO)12(g)": -1600}, "left_on_each_nm2": {}, "one_of_its_routes": "Ru(CO)4(g) → Ru(s) + 4 CO(g)", "steps": [{"step": "Ru(CO)4(g) → Ru(CO)4*", "rev-vdW-DF2": [-4.19, 0.0, 0.7, 2.8, 3.7], "r²SCAN+rVV10": [-4.85, 0.0, -1.1, 1.3, 2.9], "optB88-vdW": [-3.91, 0.0, 0.6, 2.7, 3.7], "RPBE": [-2.11, 0.0, 3.7, 3.7, 3.7]}, {"step": "Ru(CO)4* → Ru(CO)3* + CO*", "values": "as above"}, {"step": "Ru(CO)3* → Ru(CO)2* + CO*", "values": "as above"}, {"step": "Ru(CO)2* → Ru(CO)* + CO*", "values": "as above"}, {"step": "Ru(CO)* → Ru* + CO*", "values": "as above"}, {"step": "CO* → CO(g)", "times": "4", "values": "as above"}, {"step": "Ru* → Ru(s)", "values": "as above"}]}, "by_thermodynamics": {"about": "Each reactant's most favourable overall reaction by itself or with the film, whatever its rate, among the calculated solids and this network's gases, by rev-vdW-DF2's free energy at 300 °C.", "Ru3(CO)12": {"reaction": "Ru3(CO)12(g) → 3 Ru(s) + 6 C(s) + 6 CO2(g)", "electronic energy, and free energy at 200, 300 and 400 °C with each gas at 1 bar, in eV": {"rev-vdW-DF2": [-5.62, -7.98, -8.47, -8.93], "r²SCAN+rVV10": [-5.62, -7.99, -8.47, -8.94], "optB88-vdW": [-5.04, -7.4, -7.89, -8.35], "RPBE": [-4.58, -6.95, -7.43, -7.9]}, "agreement": "The functionals agree on the sign at 300 °C, where they differ by up to 1.04 eV, or 13% of its mean size."}, "O2": {"reaction": "Ru(s) + O2(g) → RuO2(s)", "electronic energy, and free energy at 200, 300 and 400 °C with each gas at 1 bar, in eV": {"rev-vdW-DF2": [-3.52, -2.56, -2.37, -2.18], "r²SCAN+rVV10": [-3.73, -2.77, -2.58, -2.4], "optB88-vdW": [-3.79, -2.83, -2.64, -2.45], "RPBE": [-2.5, -1.54, -1.35, -1.16]}, "agreement": "The functionals agree on the sign at 300 °C, where they differ by up to 1.29 eV, or 58% of its mean size."}, "NH3": {"reaction": "NH3(g) → 3/2 H2(g) + 1/2 N2(g)", "electronic energy, and free energy at 200, 300 and 400 °C with each gas at 1 bar, in eV": {"rev-vdW-DF2": [0.84, -0.01, -0.12, -0.24], "r²SCAN+rVV10": [0.99, 0.14, 0.03, -0.09], "optB88-vdW": [0.77, -0.08, -0.19, -0.31], "RPBE": [0.8, -0.05, -0.16, -0.28]}, "agreement": "The functionals disagree on the sign at 300 °C, where they differ by up to 0.22 eV, or 176% of its mean size."}}, "decomposition_in_the_gas": {"method": "Single points in Gaussian bases in our DFT code, on PBE0-D3(BJ) structures, for the single steps that a search with the learned potential OrbMol-v2 found likeliest. Saddles have transition-state theory's rates, and bonds that break without one a ceiling, from rejoining at every collision. The rates are for 10 Pa of the vapour in 100 Pa of N2, and are forward ones alone, so less is lost where the products rejoin. Surfaces, chains and routes of several steps aren't counted, and can be far faster. Against 5 measured rates of silanes' and aluminium alkyls' eliminations at high pressure, the rates were off by a mean factor of 18.1 in ωB97M-V, 19.8 in PBE0-D3(BJ) and 86.0 in r²SCAN-D4. As free-energy barriers, in ωB97M-V, 8 differences between them of over 0.2 eV (0.68 on average) were 29% off, and 100% had the right sign. So ωB97M-V missed our pass mark (tenfold, with differences under 50% off and 85% right in sign). No transition metal's rate was checked, nor the slowing at low pressure. These rates aren't in the simulation.", "Ru3(CO)12": {"fastest_at_400_°C": "Ru(CO)4 → Ru(CO)3 + CO", "log10 of a ceiling on the calculated channels' forward rate per second at 200, 300 and 400 °C": {"ωB97M-V": [-1.8, 1.8, 3.9], "PBE0-D3(BJ)": [0.5, 3.7, 4.4], "r²SCAN-D4": [1.1, 4.1, 5.3], "ωB97M(2)": [-1.0, 2.4, 4.8]}, "notes_on_the_results": {"doubts": ["The splitting of Ru3(CO)12 isn't counted as decomposition. In ωB97M-V, under 0.1% of the formula units in 10 Pa are single Ru(CO)4 at 100 °C, and 94.7% at 400 °C. The total lacks their reactions with each other, and the oligomers' own channels, but for a neutral ligand's loss."]}}, "O2": {"fastest_at_400_°C": "O2 → 2 O", "log10 of a ceiling on the calculated channels' forward rate per second at 200, 300 and 400 °C": {"ωB97M-V": [-48.3, -38.7, -32.0], "PBE0-D3(BJ)": [-49.1, -39.4, -32.5], "r²SCAN-D4": [-51.4, -41.2, -34.1], "ωB97M(2)": [-47.9, -38.4, -31.7], "CCSD(T)": [-45.8, -36.6, -30.2]}}, "NH3": {"fastest_at_400_°C": "NH3 → NH2 + H", "log10 of a ceiling on the calculated channels' forward rate per second at 200, 300 and 400 °C": {"ωB97M-V": [-38.2, -29.6, -23.6], "PBE0-D3(BJ)": [-36.8, -28.6, -22.7], "r²SCAN-D4": [-36.3, -28.1, -22.3], "ωB97M(2)": [-38.4, -29.8, -23.8], "CCSD(T)": [-37.9, -29.4, -23.5]}}}}, "simulated_growth": {"about": "Simulated every 25 °C. Growth is the metal's atoms a nm² in the last cycle, and counts from 0.15. It's unlimited, as in chemical vapour deposition, if it's over 30 or if a dose of the precursor by itself still deposits over a quarter as much after 200 to 1,900 s of it, on the shared steps, which lack any traps or routes that this cycle's add. That deposit may then still be changing, by tenfold or more. What one reactant deposits otherwise is named at about that share, and etching is a net loss of the metal. Such rates assume an endless supply of gas. Self-limited growth needn't be saturated, since the cycle may clear the residues that stop a reactant by itself. A window is where growth is self-limited, the metal's share of the deposit is within 9 at.% of the film's, the precursor doesn't go on depositing with its residues, and no foreign solid is named. One is named only if it's favoured at the end of every dose (in unlimited growth, of the precursor's), among the elements and the incomplete set of compounds, nearly all binary, that were calculated. The face also has to hold over one atom a nm² of each of its foreign elements, even if only in whole ligands, so a solid may be favoured within a window too. Of several, the one that gains most for each of its atoms is named, though another may be more stable. All four functionals put every checked deposition from a halide, a carbonyl or RuO4 too far uphill, by about half of its enthalpy's mean size, so a lack of growth, or etching, may be false even where they agree.", "doubt": "The precursor's carbon has no sink in the model's main runs, so any that stays shuts the face, and limits the growth by assumption. A lack of deposition by the precursor alone, or a window's upper end, is therefore no sign that it's stable. In the other limit, if its carbon can also become graphite with no barrier, which may be too easy, the precursor alone first goes on depositing at 100 °C in rev-vdW-DF2. Only bare C atoms and chains become graphite, so any other fragments can jam the face, and delay that by over 100 K. RuO2 leaves as fast as its vapour pressure in the model allows at 500 °C in RPBE. That rate is an upper bound, and the pressure can be several powers of ten off, so any etching, onset or end of growth there is unsure. Whether rev-vdW-DF2 has a window rests on which adsorbates are assumed to crowd each other.", "rev-vdW-DF2": {"outcomes": {"50 to 75 °C": "self-limited growth", "100 to 375 °C": "unlimited growth", "400 to 650 °C": "unlimited growth, with solid C favoured"}, "°C": [100, 150, 200, 250, 300, 350, 400], "Ru in a cycle": [5.0, 43, 1200, 18000, 160000, 190000, 140000], "Ru from the precursor alone, with no sink for its carbon": [1.7, 39, 1200, 18000, 160000, 190000, 140000], "Ru from the precursor alone, if its residues can form solids, and its carbon graphite, with no barrier": [1.7, 39, 1200, 18000, 160000, 190000, 140000], "C left in broken ligands by its first dose": [0, 0, 0, 0, 0, 0, 0]}, "r²SCAN+rVV10": {"outcomes": {"50 to 75 °C": "self-limited growth, with solid RuO2 favoured", "100 to 125 °C": "self-limited growth", "150 to 425 °C": "unlimited growth", "450 to 650 °C": "unlimited growth, with solid C favoured"}, "°C": [100, 150, 200, 250, 300, 350, 400], "Ru in a cycle": [4.0, 6.6, 89, 1800, 22000, 170000, 220000], "Ru from the precursor alone, with no sink for its carbon": [0.059, 4.5, 86, 1800, 22000, 170000, 220000], "Ru from the precursor alone, if its residues can form solids, and its carbon graphite, with no barrier": [0.059, 4.5, 86, 1800, 22000, 170000, 220000], "C left in broken ligands by its first dose": [0, 0, 0, 0, 0, 0, 0.009]}, "optB88-vdW": {"outcomes": {"50 °C": "self-limited growth, with solid RuO2 favoured", "75 °C": "self-limited growth", "100 to 375 °C": "unlimited growth", "400 to 650 °C": "unlimited growth, with solid C favoured"}, "°C": [100, 150, 200, 250, 300, 350, 400], "Ru in a cycle": [6.5, 130, 3200, 42000, 250000, 200000, 140000], "Ru from the precursor alone, with no sink for its carbon": [2.2, 130, 3200, 42000, 250000, 200000, 140000], "Ru from the precursor alone, if its residues can form solids, and its carbon graphite, with no barrier": [2.2, 130, 3200, 42000, 250000, 200000, 140000], "C left in broken ligands by its first dose": [0, 0, 0, 0, 0, 0, 0]}, "RPBE": {"outcomes": {"50 to 650 °C": "unlimited growth"}, "°C": [100, 150, 200, 250, 300, 350, 400], "Ru in a cycle": [1200, 21000, 140000, 160000, 150000, 140000, 140000], "Ru from the precursor alone, with no sink for its carbon": [1200, 21000, 140000, 160000, 150000, 140000, 140000], "Ru from the precursor alone, if its residues can form solids, and its carbon graphite, with no barrier": [1200, 21000, 140000, 160000, 150000, 140000, 140000], "C left in broken ligands by its first dose": [0, 0, 0, 0, 0, 0, 0]}, "rev-vdW-DF2, if every adsorbate crowds every other": {"50 to 500 °C": "no growth of Ru, with solid RuO2 favoured", "525 to 650 °C": "unlimited growth, with solid C favoured"}}, "one_simulated_cycle": {"about": "Cycle 3 of rev-vdW-DF2's simulation at 75 °C, on each nm². Only the largest amounts are given.", "doses": [{"dose": "Ru3(CO)12", "gases_given_off_less_taken_up": {"CO2(g)": 4.8, "Ru3(CO)12(g)": -1.4, "CO(g)": 0.22}, "left_after_its_purge": {"O*": 11, "CO*": 5.9, "Ru(CO)4*": 1.5}}, {"dose": "O2", "gases_given_off_less_taken_up": {"CO2(g)": 12, "O2(g)": -8.5}, "left_after_its_purge": {"O*": 16}}, {"dose": "NH3", "gases_given_off_less_taken_up": {}, "left_after_its_purge": {"O*": 16}}]}, "simulated_window_up_to_400_°C": {"rev-vdW-DF2": "50 to 75 °C", "r²SCAN+rVV10": "100 to 125 °C", "optB88-vdW": "75 °C", "RPBE": "none", "agreement": "The functionals disagree on whether there is one.", "rev-vdW-DF2, if every adsorbate crowds every other": "none", "what the precursor's own deposition leaves of each window if its carbon can also become graphite with no barrier": {"rev-vdW-DF2": "50 to 75 °C", "r²SCAN+rVV10": "100 to 125 °C", "optB88-vdW": "75 °C"}, "solids_within_a_cycle": "At 75 °C rev-vdW-DF2 favours solid RuO2 after O2, by 0.86 eV an atom; and RuO2 after NH3, by 0.71 eV an atom. The model keeps such atoms on top, for another dose to remove, so a real film may be less pure, or that solid.", "self-limited growth, without the window's other conditions": {"rev-vdW-DF2": "50 to 75 °C", "r²SCAN+rVV10": "50 to 125 °C", "optB88-vdW": "50 to 75 °C", "RPBE": "none"}}}